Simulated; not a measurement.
{"formula": "La2ScAu3Al4", "space_group": "P-4m2", "property": "optical response and colour of a metal", "method": {"name": "r²SCAN", "program": "dft", "known_error": "In our tests on 21 metals, its reflectance near 633 nm missed the measured one by 4 percentage points in the median, but by 19 to 28 in copper, TiN and AuAl₂, and in an earlier test by 38 in VN."}, "notes": ["The spectrum is that of independent particles, without local fields or spin–orbit coupling. The free electrons' damping isn't calculated, but taken as 0.1 eV. The transitions between bands are smeared by 0.1 eV, and their lifetimes, which would smooth peaks and dips, are left out.", "A reflectance is a flat surface's at normal incidence, and the colour is that of its mirror reflection in daylight. They and ε are means over polarisations. The film is free-standing and has that mean ε, and the sunlight is AM1.5G. The sphere is far smaller than the wavelength, and a value for a range is a mean over photon energy. The dip is the lowest clear local minimum from 390 to 750 nm, and its place is only rough.", "r²SCAN puts the filled d bands of Au too high, so any transitions from them begin too low, in a true metal by some tenths of an eV. r²SCAN misplaces the f levels of La, so the transitions from or to them are unreliable.", "The lowest plasmon is taken as the first energy at which ε₁ rises through zero with an ε₂ under 2, or under 5 if that zero is sharp. The strongest peak of energy loss can lie far higher. Over 8 eV ε₁ often grazes zero, so the plasmon can be many eV wide, and another zero could have counted. Its energy hasn't been tested against measurement."], "structure": {"cell": {"a": 4.357, "c": 11.41}, "sites": [["La", "2g", 0, 0.5, 0.2597], ["Sc", "1a", 0, 0, 0], ["Au", "1b", 0.5, 0.5, 0], ["Au", "2g", 0, 0.5, 0.624], ["Al", "1c", 0.5, 0.5, 0.5], ["Al", "1d", 0, 0, 0.5], ["Al", "2g", 0, 0.5, 0.8472]], "relaxed_in": "r²SCAN", "starting_structure": "a calculated one from the Alexandria database"}, "values": {"unscreened_plasma_energy_of_free_electrons_eV": 3.54, "least_unscreened_plasma_energy_over_polarisations_eV": 2.23, "polarisation_of_plasmon_and_onset": "across c", "lowest_plasmon_eV": 13.15, "interband_onset_eV": null, "reflectance_percent": {"450 nm": 51, "550 nm": 49, "633 nm": 56, "650 nm": 56}, "permittivity_at_633_nm": {"ε1": -3.9, "ε2": 17}, "dip_in_reflectance": {"wavelength_nm": 550, "reflectance_percent": 49}, "interband_ε2": {"0.5 eV": 57, "0.75 eV": 32, "1 eV": 31, "1.25 eV": 32, "1.5 eV": 22, "2 eV": 16, "3 eV": 10, "5 eV": 7.8}, "plasmonic_quality_−ε1/ε2_at_633_nm": 0.23, "colour_CIELAB": {"L*": 77, "a*": 2, "b*": 0, "C*": 2}, "sunlight_absorbed_by_an_opaque_piece_percent": 42, "daylight_through_a_10_nm_film_percent": 29, "width_of_hyperbolic_range_eV": 0.0, "absorption_of_a_small_sphere_in_water_um2_per_um3": {"400 to 700 nm": 20, "700 to 1350 nm": 5.8}, "mean_interband_ε2_from_800_to_2500_nm": 33}, "ground_state": {"method": "r²SCAN", "program": "dft", "energy_above_hull_meV_per_atom": 67, "magnetic_order": "none"}, "notes_on_the_results": {"notes": ["The free electrons' plasma energy is 3.54 eV (4.0 across c and 2.2 along c). The plasmon is given for light polarised across c, where the crystal conducts best. That polarisation's ε₁ first rises through zero at 2.23 eV, but with an ε₂ of 14 that is too damped to count as a plasmon. The lowest zero that is sharp, or has little loss, is the plasmon at 13.15 eV.", "For light polarised across c, the ε₂ of the transitions between bands is already over 1 at 0.3 eV, the lowest energy that is looked at, so no onset is given. A clear window, in which it stays under 1 just above the plasmon, is looked for only where the plasmon lies under 5 eV.", "At 633 nm, depending on the polarisation, it reflects 54% across c and 59% along c, a contrast of 5 points.", "The absorption of a small sphere of it in water has no strong, clear peak between 0.5 and 5 eV, but rises to 62 μm² per μm³ by 5 eV. The sphere's plasmon needs ε₁ near −3.5 and a small ε₂.", "From 3.86 eV to 4.87 eV, ε₁ is negative for one polarisation and positive for another, and that is the widest of several such stretches. But to count as hyperbolic it has to be larger in size than ε₂ in both, and no such range is 0.05 eV wide. Within that stretch it comes nearest at 4.04 eV, where ε is 1.3 + 7.1i across c and −1.1 + 9.5i along c."]}, "run_times": {"this_property": ["r²SCAN single point with independent-particle optics (10 atoms, 294 k-points, 147-point k-mesh for the optics, 144 bands, k·p interpolation between the k-points): 88 s on 4 vCPUs (AMD EPYC)."]}}